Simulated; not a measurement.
{"formula": "Fr2NaYbI6", "space_group": "Fm-3m", "property": "magnetic ground state among collinear orders", "method": {"name": "r²SCAN+rVV10", "program": "dft", "known_error": "On compounds of Ce, Yb and the actinides in our tests, it told rightly whether a magnet has a net moment or is an antiferromagnet in 29 of 41, and gave moments to 30 of 43 that have no magnetic order."}, "notes": ["The moments are spins alone, and a site's is that within a sphere whose radius is about 0.4 of its atom's shortest bond.", "The values with spin–orbit coupling rest on a further run, with no atom moved and the spins started along c. All the others leave it out.", "Nearly all the compounds of Fr from which the hull is built are copies of like elements' compounds, so a missing competing phase is likelier than usual.", "r²SCAN binds trivalent Yb too weakly, by about 0.6 eV for each Yb atom beyond its usual error, and divalent YbCl₂ by 0.4, in our tests against measurement. It also puts Yb's filled 4f levels too high, which narrows the gap of a compound of divalent Yb or closes it.", "r²SCAN+rVV10 can give a metal moments that are too large, or that the real one lacks, and can choose the wrong order."], "caution": "Some of these results are doubtful; see the notes after them.", "structure": {"cell": {"a": 12.088}, "sites": [["Fr", "8c", 0.25, 0.25, 0.25], ["Na", "4a", 0, 0, 0], ["Yb", "4b", 0.5, 0.5, 0.5], ["I", "24e", 0.2535, 0, 0]], "relaxed_in": "r²SCAN+rVV10", "starting_structure": "a guess, made by putting other elements into another crystal's structure, with its cell estimated from like compounds, by learned potentials and a fit to DFT's volumes"}, "values": {"magnetic_order": "antiferromagnetic", "kind_of_order_is_decided_in_this_method": false, "net_moment_μB_per_formula_unit": 0.0, "site_moments_μB": {"Yb": [0.67, -0.67]}, "with_spin_orbit": {"sizes_of_spin_moments_μB": {"Yb": 0.58}}, "without_it_on_the_same_k_points": {"sizes_of_spin_moments_μB": {"Yb": 0.67}}, "list_of_orders": [{"order": "the ground state's order (spins opposed in all of the Yb–Yb pairs at 8.50 Å)", "energy_meV_per_magnetic_atom": -0.6}, {"order": "parallel spins", "energy_meV_per_magnetic_atom": 0}, {"order": "spins opposed in 1/3 of the Yb–Yb pairs at 8.50 Å", "energy_meV_per_magnetic_atom": 0.7}]}, "ground_state": {"method": "r²SCAN+rVV10", "program": "dft", "energy_above_hull_meV_per_atom": 5}, "notes_on_the_results": {"notes": ["By their coarse meshes of k-points, the list's energies can be several meV off.", "The magnetic order is undecided, since the lowest states are too close to rank with confidence. One of them has a net moment of 1.0 μB per formula unit, and the values are for another. Spins are opposed in half of the Yb–Yb pairs at 8.55 Å and in all at 12.09 Å. The spins form alternating (111) layers, 7.0 Å apart. With its spins parallel, the net moment is 0.96 μB per formula unit, which counts the spin outside the spheres too. The spins lie 8.5 Å or more apart and hardly couple, so they would be paramagnetic at all but the lowest temperatures.", "This is the lowest state found from 11 collinear starts. The list's distances and energies, per Yb, are from rougher runs with fewer k-points, on one structure close to the final one. With the two compared states relaxed and with the full k-points, this state lies 0.7 meV per Yb below parallel spins.", "The starting structure's symmetry leaves electrons in a partly filled degenerate level, so strains that split it were tried too, and led to this state. Parallel spins weren't found with the same distortion, so the small difference between the two may hold more than a coupling of the spins.", "Spin–orbit coupling, which the search of orders leaves out, splits an f shell's levels by itself, so the real crystal may gain nothing by distorting.", "A distortion to a lower symmetry strains the crystal by up to 1.2%, which is averaged out in the structure that is given.", "With an open 4f shell on Yb, the crystal may really have a gap: in our tests r²SCAN left none in NaYbS₂, to which HSE06 gave 2.2 eV."]}}